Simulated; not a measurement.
{"property": "adsorption energy", "adsorbate": "CrCp2", "adsorbate_name": "bis(cyclopentadienyl)chromium", "adsorbate_formula": "C10H10Cr", "surface": "α-cristobalite SiO₂(101) with 4.9 single silanols per nm²", "series": ["Adsorption of compounds of Cr on α-cristobalite SiO₂(101) with 4.9 single silanols per nm², changing the ligands", "Adsorption of the compounds MCp2 on α-cristobalite SiO₂(101) with 4.9 single silanols per nm², changing the central atom M", "Adsorption of CrCp2 on the metals, nitrides and oxides that meet in selective deposition, changing the surface"], "definition": "The energy of the slab with one adsorbate, less those of the relaxed clean slab and the free adsorbate, so that a negative one means binding. It has no zero-point, thermal or spin–orbit term.", "method": "Plane-wave PAW DFT, with a dipole correction and Gaussian smearing of 0.01 eV, extrapolated to none. r²SCAN+rVV10 relaxed the slabs at a cutoff of 570 eV with the Γ point. rev-vdW-DF2, RPBE-D3, HSE06-D3 and ωB97M-V are self-consistent single points on those structures, at 510 eV (570 for ωB97M-V). D3 is the dftd3 library's, with zero damping for RPBE and Becke–Johnson damping for HSE06. The free adsorbate is in a box, at Γ, relaxed from a conformer that the learned potential OrbMol chose. The DFT code's cutoffs are the middle of a smooth edge, and its single points have its search for lower electronic states. Its runs with the adsorbate are spin-polarised, with a free moment.", "slab": "The slab was cut from the bulk crystal, with two sheets of tetrahedra. Its lowest layers are held at the bulk's places, and their cut bonds are capped with H. Its top was annealed with the learned potential PET-MAD-S 1.6, and r²SCAN+rVV10 then chose among several forms. Its cell has 64 O, 32 Si and 16 H, and one adsorbate on one side, which is 0.61 per nm².", "search": "The learned potential PET-MAD with D3 and another learned potential proposed poses from 240 starts and 48 further moves. DFT took a few steps in 14 trials, and went on to relax 4. The search was for the whole molecule, and didn't look for its reactions, whose products may lie much lower. A further search with PET-MAD, from 80 more starts, let the molecule's ligands slip on its metal, and DFT's trials include its best whole poses. Starts were put in contact, so a barrier may lie between the gas and a structure here.", "known_errors": "Against 14 measured energies of small molecules on hydroxylated silica, r²SCAN+rVV10 failed our check. It missed them by 0.51 eV on average (95% of their mean), mostly binding too strongly, and changes between like cases by 0.30 eV (326%). The other methods' errors in the energies were 83% in rev-vdW-DF2, 78% in RPBE-D3, 101% in HSE06-D3 and 93% in ωB97M-V. All but one of those cases set a powder against the best site of a small patch of glass, which has deep hollows and strained Si. They leave out additions across a Si–O bond, by a rule made after the first results. On quartz, the one crystal, r²SCAN+rVV10's error was 5%. None of those adsorbates had Cr. In 76 adsorptions of molecules on silicon and, less often, its oxide and nitride, mostly weak ones, the mean differences from our values corrected to CCSD(T) were 8% (0.05 eV) for r²SCAN+rVV10, 10% for rev-vdW-DF2, 12% for ωB97M-V, 15% for RPBE-D3 and 17% for HSE06-D3. In 70 random cases, two searches that were at least as thorough as this one differed by over 0.05 eV in five (by up to 1.2 eV, or about 50%), and in a sixth only one of them found a minimum with the molecule whole. So a lower structure is missed in a few per cent or more. In 25 cases, 1.3 to 2 times the area moved the energy by 0.02 eV on average (1%), and 0.19 at most. In 27 cases on nine crystalline faces, a slab half as thick again moved it by 0.01 eV on average (1%) and 0.08 at most, but on rutile TiO₂(110) the thickness moved it by up to 0.3 eV (12%).", "adsorption_energy_eV": {"r²SCAN+rVV10": -0.74, "rev-vdW-DF2": -0.63, "RPBE-D3": -0.66, "HSE06-D3": -0.79, "ωB97M-V": -0.78}, "agreement": "The 5 functionals agree on the sign. They span 0.16 eV, or 22% of r²SCAN+rVV10's value.", "log10_of_the_desorption_rate_per_s": {"about": "Only an estimate, which takes the binding energy for the barrier. Its prefactor of 1e16 per second is assumed, and could be off by two or three powers of ten. Each 0.1 eV of error in the energy is about another, and r²SCAN+rVV10 mostly binds too strongly, so the true rate is probably higher, and may lie outside the range. A reaction may come first.", "150 °C": {"r²SCAN+rVV10": 7, "range_over_the_functionals": [7, 8]}, "300 °C": {"r²SCAN+rVV10": 9, "range_over_the_functionals": [9, 10]}}, "in_r²SCAN+rVV10": {"geometry": {"about": "A bond here is a distance within 0.4 Å of the sum of two covalent radii, or 0.3 Å with H.", "binding": "No atom of it is within bonding distance of the surface, and it has no ordinary hydrogen bond.", "pair_that_comes_nearest_to_a_bond_ang": {"adsorbate Cr to surface H": 2.71}, "height_of_its_lowest_C_over_the_outermost_O_ang": 0.86, "its_most_changed_bonds_free_and_adsorbed_ang": {"Cr–C": [[2.187, 2.132], [2.153, 2.206], [2.094, 2.146], [2.153, 2.191]], "C–C": [[1.414, 1.429], [1.433, 1.42], [1.427, 1.438], [1.433, 1.425]]}, "largest_move_in_the_slab_but_for_H_ang": {"O": 0.26}, "shortest_distance_to_its_periodic_images_ang": 8.61}, "parts_of_the_energy_eV": {"straining_the_slab": 0.15, "straining_the_adsorbate": 0.03, "joining_the_two_in_those_shapes": -0.92}, "rVV10's_term_within_the_whole_eV": -0.4, "bader_charges_e": {"net_on_the_adsorbate's_atoms": 0.06}, "dipole_of_the_free_adsorbate_debye": 0.43, "shift_of_the_vacuum_level_on_adsorption_eV": -0.37, "moments_muB": {"free_adsorbate": 2.0, "clean_slab": 0.0, "slab_with_the_adsorbate": 2.0, "of_which_on_the_adsorbate_by_hirshfeld": 1.97}, "other_relaxed_structures": [{"binding": "No atom of it is within bonding distance of the surface, and it has no ordinary hydrogen bond.", "energy_from_the_same_zero_eV": -0.7}], "structure": {"about": "In Å, from the slab's nearest atom, with z along the outward normal.", "cell_ang": [[12.857, 0.0, 0.0], [-2.052, 12.692, 0.0], [0.0, 0.0, 29.0]], "adsorbate": ["Cr -0.59 -1.81 1.93", "C -2.43 -0.96 2.48", "C -2.51 -2.37 2.70", "C -2.37 -3.02 1.44", "C -2.18 -2.03 0.45", "C -2.22 -0.74 1.07", "H -2.54 -0.19 3.23", "H -2.66 -2.86 3.65", "H -2.31 -4.08 1.28", "H -2.00 -2.21 -0.60", "H -2.20 0.21 0.56", "C 0.81 -2.57 3.33", "C 0.86 -1.13 3.30", "C 1.29 -0.74 1.99", "C 1.51 -1.92 1.23", "C 1.22 -3.04 2.04", "H 0.55 -3.18 4.17", "H 0.64 -0.47 4.12", "H 1.48 0.27 1.65", "H 1.81 -1.96 0.20", "H 1.25 -4.07 1.73"], "nearest_atoms_of_the_slab": ["H 0.00 0.00 0.00", "O -1.74 -5.75 -0.46", "H -4.64 -2.51 0.21", "O 4.09 -2.72 -0.79", "O -2.75 -4.12 -2.22", "O -1.40 -0.67 -2.62", "O 0.95 -1.62 -2.26", "O -3.90 -0.70 -1.80", "H 3.90 -0.26 -0.32", "O 0.21 0.51 -0.80", "O -0.17 -4.00 -1.78", "H -4.22 -5.88 -0.40", "Si -1.44 -5.00 -1.88", "O 3.82 0.70 -0.38", "H -1.50 -6.68 -0.40", "Si -2.85 0.02 -2.79", "O -2.68 1.58 -2.39", "O 2.34 -3.77 -2.50", "Si 0.86 -3.17 -2.72", "H 4.95 -2.82 -0.37", "Si 0.11 -0.24 -2.24", "O -5.41 -2.35 -0.35", "Si -5.15 -1.73 -1.83", "Si 3.89 -3.41 -2.26", "H 0.26 2.94 -0.31", "H -2.38 3.63 -0.50", "O -4.91 -2.88 -2.95", "Si -3.93 -4.10 -3.32"]}}, "orbital_levels_from_the_vacuum_eV": {"about": "A thin slab's edges differ from a thick crystal's, and may be those of either face. An empty level within 1.2 eV of the vacuum is left out.", "r²SCAN+rVV10": {"clean_slab_over_the_whole_zone": {"highest_filled": -8.31, "lowest_empty": -1.59}, "free_adsorbate": {"highest_filled": -3.34, "lowest_empty": -1.8}, "with_the_adsorbate_on_the_mesh": {"highest_filled": -3.67, "lowest_empty": -2.12, "shares_of_those_on_the_adsorbate": [0.96, 0.96]}}, "HSE06": {"clean_slab_over_the_whole_zone": {"highest_filled": -9.17, "lowest_empty": -1.4}, "free_adsorbate": {"highest_filled": -4.01}, "with_the_adsorbate_on_the_mesh": {"highest_filled": -4.29, "lowest_empty": -1.46, "shares_of_those_on_the_adsorbate": [0.96, 0.96]}}}, "runs_below": "They are those on the slab with its adsorbate, and any that ran out of memory. The references' had like inputs, and are left out with their warnings. The first steps were stopped after six on purpose, which the DFT code can call a failure.", "run_times": ["relaxations with a learned potential, and not DFT (133 atoms): 62 s on one shared H100.", "search for poses with the learned potential PET-MAD-S 1.6.0 and D3, 2 runs (133 atoms): 1,761 to 2,190 s each on 16 vCPUs (AMD EPYC).", "r²SCAN+rVV10 first steps from several poses in the DFT code, 4 runs (133 atoms): 543 to 1,208 s each on 8 vCPUs (AMD EPYC).", "r²SCAN+rVV10 relaxation, 4 runs (133 atoms): 611 to 809 s each on 8 vCPUs (AMD EPYC).", "r²SCAN+rVV10 single point, 2 runs (133 atoms): 322 to 550 s each on 8 vCPUs (AMD EPYC).", "rev-vdW-DF2 and RPBE single points (133 atoms): 334 s on 8 vCPUs (AMD EPYC).", "HSE06 single point (133 atoms): 30 s on one H200.", "ωB97M-V single point (133 atoms): 110 s on one H200."]}